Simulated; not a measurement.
{"formula": "MgCrSi2O6", "space_group": "C2/c", "property": "magnetic ordering temperature, exchange couplings and magnons", "method": {"name": "r²SCAN+U (U = 1 eV on Cr) fit to collinear orders' energies, with a classical Monte Carlo", "program": "The DFT code and UppASD 6.0.2", "known_error": "On oxides and fluorides with a U it was mostly too low, and came within a quarter of the measured ordering temperature for 7 of 9 in our first test but only 1 of 11 in a second, where it gave 0.1 to 2 times the measured one, and it was far too high for a ferromagnetic iodide."}, "notes": ["The couplings are from the energies of collinear orders, with the relaxed crystal held. 14 runs were made, in cells of up to 40 atoms. The k-meshes have 24 to 48 points.", "The magnons are from linear spin-wave theory without anisotropy.", "The Curie–Weiss temperature is much rougher than an ordering temperature, and can have the wrong sign where couplings compete.", "A coupling's neighbours are the number of such pairs that an atom of its first site has, on average.", "With the same couplings, quantum spins S would have mean-field and Curie–Weiss temperatures (S + 1)/S times as large as these classical ones.", "With a U the couplings and magnons may still be too strong. Classical spins order too low, which can hide that in the temperature.", "The remaining notes are on the crystal's structure and ground state.", "In our tests on oxides, the gap in r²SCAN with a U missed measured ones by 0.5 eV on average, and was about as often too wide as too narrow.", "r²SCAN+U can choose the wrong magnetic order, or give one to a crystal that really has none."], "caution": "The crystal's structure or ground state is in some doubt; see the notes after the results.", "values": {"neel_temperature_K": 32, "mean_field_temperature_K": 165, "curie_weiss_temperature_K": -163, "model_keeps_the_order": true, "magnon_bandwidth_meV": 21, "fastest_magnon_speed_km_per_s": 7.8, "slowest_magnon_speed_km_per_s": 2.2, "mean_spins_with_what_they_induce_μB": {"Cr": 4.0}, "chief_couplings": [{"pair": "Cr–Cr", "distance_Å": 3.06, "neighbours": 2, "spins": "opposed", "J_meV": -21.1}, {"pair": "Cr–Cr", "distance_Å": 4.96, "neighbours": 2, "spins": "parallel", "J_meV": -0.19}, {"pair": "Cr–Cr", "distance_Å": 5.62, "neighbours": 2, "spins": "parallel", "J_meV": 0.35}, {"pair": "Cr–Cr", "distance_Å": 6.64, "neighbours": 4, "spins": "opposed", "J_meV": -0.05}]}, "structure": {"cell": {"a": 9.527, "b": 9.254, "c": 4.958, "beta": 103.1}, "sites": [["Mg", "4e", 0, 0.2727, 0.25], ["Cr", "4e", 0, 0.9035, 0.25], ["Si", "8f", 0.202, 0.4108, 0.7881], ["O", "8f", 0.1189, 0.2767, 0.6289], ["O", "8f", 0.123, 0.1023, 0.1402], ["O", "8f", 0.1536, 0.4441, 1.0856]], "relaxed_in": "r²SCAN+U (U = 1 eV on Cr)", "starting_structure": "a calculated one from the Materials Project"}, "ground_state": {"method": "r²SCAN+U", "program": "dft", "energy_above_hull_meV_per_atom": 80, "magnetic_order": "antiferromagnetic"}, "notes_on_the_results": {"notes": ["They are fitted to E = −Σ J e·e over pairs of unit vectors, so a positive J favours parallel spins. There are 5 couplings, out to 6.6 Å, which take in those of longer bonds. Of the couplings, 1 is too small to tell from none, and taken as none. The fit misses the energies by 0.03 meV per spin, where those energies span 43 meV per spin.", "All of one atom's couplings add up to: Cr +42.7 meV. In such a sum each counts as positive where it favours this order. In the model, parallel spins lie 42 meV per spin above this order, with the structure held.", "In the model this order is stable against every small turn, so no spiral, canting or other order lies lower.", "The remaining notes are on the crystal's structure and ground state.", "The crystal's relaxation moved far from the starting structure.", "Another structure of this formula, one from the Materials Project in space group Pbca, lies 42 meV per atom below the crystal.", "The lowest calculated mixture of competing phases rests on the fitted energy of Cr, with which that metal's compounds are usually off by 0.1 eV for each of its atoms, and seldom by over 0.3. Alloys and other metal-rich compounds of Cr are left out in r²SCAN+U, and one of them might lower the mixture."]}, "run_times": {"this_property": ["r²SCAN+U single point, 12 runs (40 atoms, 24 k-points, spin-polarised): 8 to 18 s each on 16 vCPUs, summing to 2.7 min.", "r²SCAN+U single point, 2 runs (20 atoms, 48 k-points, spin-polarised): 17 to 26 s each on 4 vCPUs (AMD EPYC).", "UppASD, classical Heisenberg Monte Carlo temperature scan with the model's ground state and spin waves (4 spins and 20 couplings per cell, supercells of some thousands of spins): 17 s on 16 vCPUs (Intel Xeon).", "Together these used 51 vCPU-minutes."]}}